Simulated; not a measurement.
{"step": "CH3C(CH3)CH3* → CH3C(CH2)CH3* + H*", "covered_by": "Si*, 18 in the cell, or 14.5 a nm²", "face": "tetragonal WSi₂(112)", "about": "Part of a network of reactions for the thermal atomic layer deposition of WSi2 on itself. The slab was cut from the crystal at rev-vdW-DF2's lattice (a = 3.226, c = 7.858 Å), and is 8.4 Å thick, with its lowest 57% of atoms held and Si outermost. In rev-vdW-DF2 it had the lowest surface energy of 19 endings of 9 low-index faces that aren't polar, each in its smallest cell, at chemical potentials midway between those of the film's equilibria with its two neighbouring solids. In rev-vdW-DF2's tests of this slab with Cl, CO and an adatom, a finer k-mesh than the energies' moved an energy of adsorption by up to 0.005 eV (0.3%), a wider cell (where the site was the same) by 0.04 eV (2.4%), and more held layers by 0.09 eV (5.5%), where the percentages are of those energies' mean size. Its outer atoms shift off their symmetric places, in patterns that lie within 0.02 eV a cell of one another. The film is taken to be this form of the crystal, though it may grow in another, or be amorphous.", "method": "Plane-wave PAW DFT in our DFT code. rev-vdW-DF2 made the structures and vibrations, from starts that learned potentials proposed, and r²SCAN+rVV10, optB88-vdW and RPBE are single points on those structures. optB88-vdW is close kin to rev-vdW-DF2, so their agreement shows little. RPBE has no dispersion, so it binds large fragments too weakly, to the slab and to each other. A star marks what is adsorbed. Energies are electronic, with no zero-point energy unless they say so. PET-MAD ran with D3 dispersion. The slab is W24Si60, with its lowest 48 atoms held, in a cell of 1.24 nm² by 27.5 Å, with a dipole correction. Its k-mesh is 2×2 shifted for structures and 3×3 for energies, which are extrapolated from a Gaussian smearing of 0.2 eV. Each energy had a search for lower electronic states. rev-vdW-DF2's also tested for a magnet, and the other methods have spin only where it found one. In a bond or a structure the slab's atoms are marked (s) and the layer's (l), and z is from the slab's highest atom under the layer alone. Atoms count as bonded within 1.22 times the sum of their covalent radii plus 0.1 Å, and hollows of different stacking aren't told apart. Wavenumbers are with the slab held still, so by the reduced mass the stretch of a bond to one of its atoms is too low, by up to about half where that atom is much the lighter. The layer is held still too, so the stretch of a heavy atom's bond to one of its light atoms can be several times too low. The layer serves as the surface. Its atoms stay near their places in the lowest arrangement found in which all touch the slab, and none of the slab's moves by over about 1.8 Å. Each energy is taken against that layer alone. Whatever the equation names is added to the whole layer. Whether such a layer would form, or last at a process's temperature, isn't tested here. Each reactant and product is at its lowest found, in a cell of its own with the whole layer.", "the_layer_alone_in_rev-vdW-DF2": {"copies_by_their_bonds": {"Si to 1 Si": 7, "Si to 2 Si and 1 W": 6, "Si to 2 Si": 2, "Si to 1 Si and 1 W": 1, "Si to 3 Si and 1 W": 1, "Si to 3 Si": 1}, "contacts_of_bonding_length_between_copies": {"Si–Si": 27}, "it_rebuilds_the_face": "It moves atoms of the slab by up to about 1.4 Å."}, "search": "The learned potential PET-MAD began 18 scans and 40 guesses with the bonds half made, and refined the lowest. DFT tried 2 of its lowest paths, and a lower one may exist. Moves between sites are taken to be faster than the step.", "known_errors": ["Against 15 barriers of small molecules on Ru, Rh, Ir and NiAl, derived from measurements (three are those of functionals that match molecular beams, one of them RPBE), the mean absolute error was 0.41 eV (46% of the mean size) in rev-vdW-DF2, 0.50 (55%) in r²SCAN+rVV10, 0.35 (39%) in optB88-vdW and 0.16 (18%) in RPBE. On average rev-vdW-DF2 put the 7 from the gas 0.56 eV (77%) too low, the 5 splittings on the surface 0.29 eV (31%) too low and the 3 recombinations 0.28 eV (22%) too high. In rev-vdW-DF2, 29 differences between them of over 0.2 eV (0.87 on average) were 58% off, and 86% had the right sign. So rev-vdW-DF2 missed our pass mark (0.2 eV and 25%, with differences under 50% off and 85% right in sign). RPBE met it. Trends between faces are barely tested. No measured case had a halogen, a precursor or a large ligand, or was on Mo or a silicide.", "That check is of clean faces. Among spectators only two values were checked, water's binding among O on Ru and CO's barrier to burning among O on Rh (with 0.44 of a layer, against the measured 0.5), and the mean absolute error was 0.18 eV (20% of the mean size) in rev-vdW-DF2, 0.33 (37%) in r²SCAN+rVV10, 0.18 (21%) in optB88-vdW and 0.27 (30%) in RPBE. These are too few for a pass.", "A lower arrangement may exist. A fragment that is no step's reactant has seldom had such a start.", "Of 161 random states and tops on covered faces, a search twice as long from another seed found one lower by over 0.1 eV for 29 (18%), by 1.12 eV at most, and only a higher one for 25. It found one for 1 of the 2 that had none.", "In 14 random cases with no spin in the narrower cells, VASP's r²SCAN+rVV10 gave the saddles' heights over their two ends within 0.008 eV of this program's on average (1.0% of their mean size), and 0.04 eV at worst."], "outcome": "The top is a saddle that was converged on DFT's forces, with a negative curvature along its mode. DFT relaxations from its two sides gave the structures before and after it. Those could stop at 0.05 eV/Å, so either may be a shelf and no true minimum.", "top_above_the_reactants_eV": {"covered": {"rev-vdW-DF2": 1.75, "r²SCAN+rVV10": 1.94, "optB88-vdW": 1.72, "RPBE": 1.81, "range": "0.22 eV, 12% of their mean size (0.22 eV without RPBE)"}, "clean": {"rev-vdW-DF2": 1.76, "r²SCAN+rVV10": 1.85, "optB88-vdW": 1.87, "RPBE": 1.98}}, "top_above_the_products_eV": {"covered": {"rev-vdW-DF2": 2.34, "r²SCAN+rVV10": 2.48, "optB88-vdW": 2.67, "RPBE": 2.1, "range": "0.57 eV, 24% of their mean size (0.33 eV without RPBE)"}, "clean": {"rev-vdW-DF2": 1.51, "r²SCAN+rVV10": 1.68, "optB88-vdW": 1.59, "RPBE": 1.65}}, "reaction_energy_eV": {"clean": {"rev-vdW-DF2": 0.25, "r²SCAN+rVV10": 0.17, "optB88-vdW": 0.28, "RPBE": 0.34}}, "rates": {"about": "By transition-state theory, at kT/h over the highest in free energy of the top and the two sides, with no tunnelling, diffusion or count of equivalent paths. Where two fragments meet, a constant is per site, and is to be multiplied by both coverages. The adsorbate's atoms vibrate harmonically on a rigid slab, with imaginary modes and those under 50 cm⁻¹ raised to that, which understates the entropy of what is loosely bound. They leave out the layer's own vibrations and the entropy of its arrangements.", "°C": [200, 300, 400], "forward": {"rev-vdW-DF2_zero_point_change_to_the_top_eV": -0.17, "rev-vdW-DF2_prefactor_over_the_top_at_300_°C_per_s": "7.8e+12", "log10_rate_constant_per_s": {"rev-vdW-DF2": [-4.0, -1.0, 1.1], "r²SCAN+rVV10": [-6.0, -2.6, -0.2], "optB88-vdW": [-3.6, -0.7, 1.4], "RPBE": [-4.6, -1.5, 0.7], "range": [2.4, 1.9, 1.6], "range_without_RPBE": [2.4, 1.9, 1.6]}}}, "in_rev-vdW-DF2": {"apart": {"CH3C(CH3)CH3*": "C to 1 Si", "CH3C(CH2)CH3*": "C to 1 Si (×2)", "H*": "H to 1 Si"}, "along_the_path": {"before": {"eV_against_the_top_on_the_structures_mesh": -1.68, "parting_C10–H12_Å": 1.1, "bonded": "C to 1 Si"}, "top": {"eV_against_the_top_on_the_structures_mesh": 0.0, "parting_C10–H12_Å": 1.85, "bonded": "C to 1 Si; H to 1 Si"}, "after": {"eV_against_the_top_on_the_structures_mesh": -0.83, "parting_C10–H12_Å": 3.43, "bonded": "C to 1 Si; H to 1 Si"}}, "at_the_top": {"bonds_to_the_slab_Å": {"C5–Si(l)": [2.16], "H12–Si(l)": [1.57]}, "own_bonds_Å": {"C1–C5": 1.53, "C5–C6": 1.53, "C5–C10": 1.42}, "bader_charge_e": -0.7, "bader_charges_e": {"C1": 0.02, "C5": -0.28, "C6": 0.02, "C10": -0.06}, "work_function_eV": {"the_layer_alone": 4.77, "with_it": 4.11}, "wavenumbers_cm-1": "586i 39 60 87 195 203 256 264 297 367 387 422 489 764 774 884 921 946 999 1007 1045 1197 1279 1350 1365 1421 1429 1435 1440 1458 1677 2917 2925 2979 2987 3002 3010 3033 3128", "structure_Å": "C1 0.00 0.00 4.79; H2 -0.06 0.93 4.21; H3 0.11 0.27 5.86; H4 0.91 -0.54 4.48; C5 -1.26 -0.86 4.62; C6 -1.17 -2.20 5.37; H7 -0.28 -2.77 5.08; H8 -1.10 -2.00 6.46; H9 -2.05 -2.82 5.19; C10 -2.49 -0.17 4.77; H11 -2.52 0.92 4.69; H12 -3.55 -0.19 3.25; H13 -3.35 -0.65 5.24; Si(l) -1.13 -1.50 2.55; Si(l) -3.29 -0.83 1.84"}}, "doubts": ["Some of these results are doubtful; see the notes after them."], "notes_on_the_results": {"doubts": ["CH3C(CH3)CH3* moves distant atoms of the slab or the layer by up to 0.45 Å, so its energy may include a change of the face itself.", "In rev-vdW-DF2 2 of 5 starts of CH3C(CH3)CH3* didn't stay as they were. The lowest of those moved an atom of the surface by 1.6 Å, 0.08 eV below the given state, which may be short-lived.", "CH3C(CH2)CH3* moves distant atoms of the slab or the layer by up to 0.55 Å, so its energy may include a change of the face itself.", "In rev-vdW-DF2 1 of 3 starts of CH3C(CH2)CH3* didn't stay as they were. The lowest of those moved an atom of the surface by 1.6 Å, 0.78 eV above the given state.", "H* moves an atom of the slab or the layer by 1.5 Å, so it doesn't simply lie on the face as that was cut."]}, "run_times": ["a search for a fragment's layers with the learned potential PET-MAD (113 atoms): 3,032 s on 16 vCPUs (AMD EPYC).", "anneals by molecular dynamics, and relaxations with a learned potential, and not DFT (102 atoms): 103 s on one shared H100.", "relaxations with a learned potential, and not DFT (102 atoms): 2 s on one shared H100.", "rev-vdW-DF2 relaxation of a slab in our DFT code, 5 runs (102 atoms): 54 to 123 s each on 16 vCPUs (AMD EPYC, Intel Xeon).", "rev-vdW-DF2 single point on a slab in our DFT code, with a search for lower electronic states, 4 runs (102 to 115 atoms): 28 to 385 s each on 16 vCPUs (AMD EPYC).", "a search for a fragment's poses with the learned potential PET-MAD (115 atoms): 688 s on 16 vCPUs (AMD EPYC).", "a search for a step's saddles with the learned potential PET-MAD (115 atoms): 1,819 s on 16 vCPUs (AMD EPYC).", "rev-vdW-DF2 search for a saddle and its ends in our DFT code, with the learned potential PET-MAD choosing the steps (115 atoms): 917 s on 16 vCPUs (AMD EPYC).", "r²SCAN+rVV10 single point on a slab in our DFT code, with a search for lower electronic states, 2 runs (102 to 115 atoms): 154 to 300 s each on 16 vCPUs (AMD EPYC, Intel Xeon).", "optB88-vdW single point on a slab in our DFT code, with a search for lower electronic states, 2 runs (102 to 115 atoms): 45 to 62 s each on 16 vCPUs (AMD EPYC).", "RPBE single point on a slab in our DFT code, with a search for lower electronic states, 2 runs (102 to 115 atoms): 42 to 51 s each on 16 vCPUs (AMD EPYC).", "rev-vdW-DF2 force constants of an adsorbate by finite differences in our DFT code, 3 runs (115 atoms): 295 to 886 s each on 16 vCPUs (AMD EPYC, Intel Xeon)."]}